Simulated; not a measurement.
{"formula": "Sr3MgI6Br2", "space_group": "C2/m", "property": "orbital make-up of the electronic states", "method": {"name": "r²SCAN+rVV10, with Löwdin's projections of the states", "program": "our DFT code", "known_error": "In our tests on 61 crystals, our DFT code and VASP agreed within 0.05 eV on a centre and 1 point on a share nine times in ten, but another choice of orbitals often changes a share by 10 to 60% of itself, and typically moves a centre by 0.1 eV, or by 0.3 for an early metal's d and 0.7 for a metal's p."}, "notes": ["Our DFT code projects the states on free atoms' orbitals, made orthogonal by Löwdin's method, and our own script averages over energy, so counts and shares are approximate.", "A shell's centre is the mean energy of the middle 80% of its filled states, over all its element's atoms, and its marks are the means around their 10% and 90% points. Its count includes its share of the bonds, so a formally empty shell has one too.", "Energies are from the valence-band top, and states are counted down to −17 eV. A shell may have gaps between its marks, so its centre is a mean and needn't be a level. Weight in a distant band can pull a mark far out, and the centre too.", "The shares of the highest filled and the lowest empty state are means over any states that are degenerate with them. Those within 0.3 eV can differ, since a flatter band nearby can outweigh that state.", "The empty d shell of Sr is projected on for the shares, and not for the counts.", "The d shell of Sr is wide enough to take in part of the neighbours' states, so its weight in the filled states can be too high.", "These states are calculated without spin–orbit coupling, which would split Br 4p and I 5p.", "The remaining notes are on the crystal's structure and ground state.", "The gap of a halide in r²SCAN+rVV10 is typically 25 to 35% too narrow, by our tests.", "With spin–orbit coupling a gap in r²SCAN+rVV10 is usually too narrow, so it needn't be nearer the real one than the gap without."], "caution": "Some of these results are doubtful; see the notes after them.", "values": {"filled_shells": {"I 5p": {"electrons_per_atom": 5.7, "centre_eV": -1.24, "lower_mark_eV": -2.5, "upper_mark_eV": -0.3}, "Br 4p": {"electrons_per_atom": 5.8, "centre_eV": -1.93, "lower_mark_eV": -2.6, "upper_mark_eV": -1.2}}, "shares_within_0.3_eV_of_the_valence_band_top_percent": {"I 5p": 94, "Sr 4d": 3, "Br 4p": 2, "the rest": 1}, "shares_within_0.3_eV_of_the_conduction_band_bottom_percent": {"Sr 4d": 40, "I 5p": 4, "the rest": 55}, "shares_of_the_highest_filled_state_percent": {"I 5p": 95, "Br 4p": 4, "the rest": 1}, "shares_of_the_lowest_empty_state_percent": {"Sr 4d": 40, "I 5p": 2, "the rest": 58}}, "structure": {"cell": {"a": 15.583, "b": 9.036, "c": 6.979, "beta": 94.51}, "sites": [["Sr", "2a", 0, 0, 0], ["Sr", "4f", 0.25, 0.25, 0.5], ["Mg", "2d", 0, 0.5, 0.5], ["I", "4i", 0.3572, 0, 0.749], ["I", "8j", 0.0827, 0.2654, 0.7486], ["Br", "4i", 0.1693, 0, 0.2522]], "relaxed_in": "r²SCAN+rVV10", "starting_structure": "a calculated one from the Alexandria database"}, "ground_state": {"method": "r²SCAN+rVV10", "program": "our DFT code", "energy_above_hull_meV_per_atom": 69, "magnetic_order": "none"}, "notes_on_the_results": {"notes": ["The rest of the states lies in shells that aren't named, such as most elements' outer s, or in no orbital, as between the atoms. At the conduction-band bottom it is so large that the named shells are a poor description. Most metals' empty p shells aren't projected on, so their neighbours' counts and shares take in part of that weight."]}, "run_times": {"this_property": ["Our DFT code, r²SCAN+rVV10 single point with density of states, 2 runs (12 atoms, 4×4×4 k-mesh, 392-point k-mesh for the density of states): 53 to 76 s each on 16 vCPUs (Intel Xeon).", "Of these, the runs added for the analysis of the shells (methods run: r²SCAN+rVV10) used 20 vCPU-minutes.", "Of these, the runs added for the analysis of the band edges (methods run: r²SCAN+rVV10) used 14 vCPU-minutes.", "A calculation may also rest on runs that weren't added for it."]}}